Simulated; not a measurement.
{"formula": "NdCoGe3", "space_group": "I4mm", "property": "surface energy and work function", "of": {"face": "(0 0 1)", "terminations": ["Nd, with Ge at 0.63 Å beneath it as cut", "Co, with 2 Ge at 0.91 Å beneath it as cut"]}, "method": {"name": "r²SCAN on a slab", "program": "our DFT code", "known_error": "In our r²SCAN tests, work functions were 0.2 eV too low on average and up to 0.7 (37 faces of 16 crystals), and five elements' mean surface energies within 21% of measurement; compounds' are untested."}, "notes": ["The slab has no spin, so any moment that Co would take up at the face is left out.", "The surface stress is rough: in our test on one face of a metal, it went from 0.8 to 1.9 N/m with the mesh and the thickness.", "The cut breaks 21.7 Nd–Co (3.45 Å), 21.7 Nd–Ge (3.33 Å) and 5.4 Co–Ge (2.27 Å) bonds per nm², for the two new faces together.", "The slab's two sides differ, so its energy and stress are their means, and any pair of numbers is in the order of the terminations.", "The slab is bare and stoichiometric. A learned potential (PET-OMat) chose its cut and starting positions, from which r²SCAN relaxed it, with its middle held. A reconstruction may have been missed, and no other thickness was tried.", "The remaining notes are on the crystal's structure and ground state.", "Nd is calculated as trivalent, with its 4f electrons held in the core, so their moment and levels are left out. Its PAW file is pslibrary's, regenerated with an added f projector that was set by agreement with VASP."], "caution": "The crystal's structure or ground state is in some doubt; see the notes after the results.", "structure": {"cell": {"a": 4.297, "c": 9.807}, "sites": [["Nd", "2a", 0, 0, 0], ["Co", "2a", 0, 0, 0.3333], ["Ge", "2a", 0, 0, 0.5647], ["Ge", "4b", 0, 0.5, 0.2409]], "relaxed_in": "r²SCAN", "starting_structure": "a calculated one from the Materials Project", "slab": {"atoms": 15, "thickness_A": 14.7, "surface_cell": {"a": 4.3, "b": 4.3, "gamma": 90.0}}}, "values": {"mean_surface_energy_J_per_m2": 1.48, "work_function_eV": [2.95, 4.37], "mean_tensile_surface_stress_averaged_over_directions_N_per_m": 0.0, "outer_atoms_move_out_from_slab_middle_A": [{"Nd": -0.19}, {"Co": -0.15}]}, "ground_state": {"method": "r²SCAN", "program": "our DFT code", "energy_above_hull_meV_per_atom": 0, "magnetic_order_without_4f_moments": "none"}, "notes_on_the_results": {"notes": ["Another cut of this face gives 1.41 J/m², as the mean of its two sides.", "The remaining notes are on the crystal's structure and ground state.", "Learned potentials relaxed some other structures of this formula and put them higher, and DFT didn't calculate them, so one may still be lower."]}, "run_times": {"this_property": ["The learned potential PET-OMat, first guess at the structure, which DFT may not use (5 atoms): 9 s on 4 vCPUs (AMD EPYC).", "The learned potential PET-OMat, screening and relaxations of candidate slabs, 3 runs (at most 112 atoms): from 27 s (1 face) to 2.4 min (12 faces) on 16 vCPUs, summing to 3.5 min.", "Our DFT code, r²SCAN relaxation in a fixed cell, 5 runs (cell with vacuum): from 18 s (15 atoms, 81 k-points, 5 steps) to 2.5 min (40 atoms, 35 k-points, 6 steps) on 16 vCPUs (AMD EPYC), summing to 4.8 min.", "Our DFT code, r²SCAN single point, 5 runs: from 34 s (5 atoms, 2,418 k-points) to 3.0 min (40 atoms, 70 k-points, cell with vacuum) on 16 vCPUs (AMD EPYC), summing to 6.2 min.", "Our DFT code, r²SCAN single point, 4 runs: from 52 s (15 atoms, 169 k-points, cell with vacuum) to 71 s (5 atoms, 2,873 k-points) on 4 vCPUs (AMD EPYC), summing to 3.9 min.", "Together these used 4.1 vCPU-hours.", "These runs were for 5 cuts of its faces together."]}}